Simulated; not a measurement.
{"material": "amorphous Hf₀.₈Al₀.₂O₁.₃₈N₀.₃₅ on monolayer WSe₂", "family": "amorphous insulators on monolayer channels", "design": {"channel": "WSe2", "host": "Hf", "guest": "Al", "share": 0.2, "nitrogen": 0.2}, "what": "one periodic stack of amorphous Hf₀.₈Al₀.₂O₁.₃₈N₀.₃₅ and monolayer WSe₂, with two interfaces", "formula": "Al9Hf37W12H8N17O66Se24", "method": "A stack is periodic, with one perfect trigonal prismatic sheet of 12 formula units between the two faces of a film of the insulator. The film was melted and quenched alone by the learned potential PET-MAD, with every mass set to 25 u, and four hydrogens on each face, which extra anions balance (two H₂O in an oxide). Restraints kept it within 21 Å, the anions apart, and each hydrogen on an anion near its face. That potential, with D3's dispersion, laid the sheet on the film and set the stack's height. Then r²SCAN+rVV10 relaxed its atoms for up to about eight steps at Γ, and r²SCAN at one other k-point lined up the sheet and the film's middle by the potentials at their atoms. The insulator's edges are medians over 6 cells of the glass alone, which PET-MAD quenched and r²SCAN relaxed. They are from PBE0 with 1/ε∞ of exact exchange, in one snapshot of PET-MAD's zero-point and 300 K vibrations. The sheet is cut from the 2H crystal, as r²SCAN+rVV10 relaxes that. Its edges are the free sheet's in HSE06, each moved as spin–orbit coupling moves r²SCAN's. The code is our DFT code, but for the crystal, the spin–orbit shifts and the glass's ε∞, which are VASP's.", "check_against_measurements": {"summary": "This method failed its check, against 20 barriers for holes by photoemission on MoS₂ and WS₂ of one or more layers. A change of insulator was 1.31 eV off (root mean square), where 0.5 was allowed and predicting no change gives 1.28. The values were 1.0 eV off, and the worst, one each of TiO₂ and ZnO, 2.5 eV. Three changes of channel on silica were 0.95 eV off, against 0.57. Six conduction edges by internal photoemission were from 0.4 eV too low to 1.4 eV too high. These figures are from before hydrogen was tethered to the anions in the melt. The channel's gap, which the barrier for electrons subtracts, is unchecked, as are the density, the permittivity and the bonds.", "properties": {}}, "caveats": ["The barriers rest on the dipoles of the film's faces, which the potential and the assumed amount of hydrogen set, and the standard errors leave that out. The potential feels no long-range field, and nothing keeps a film unpolarised. So a stack's barriers are for the film's middle, between faces whose own can differ by 2 eV. An insulator that is grown on a sheet may meet it quite differently, and its screening of the sheet's gap isn't included.", "A stack has a gap if r²SCAN gives it over 0.3 eV at its one k-point. The others are averaged in, and the mean is unsound if they are the majority.", "By our own rule, a cell is partly crystallised if its cations' strongest Bragg peak is over half a perfect crystal's. Glassy ones have 0.15 to 0.4 of it, and some lie between.", "The hybrid's gaps of these glasses can miss those of real films by about 2 eV either way. Silica's is 9.9 eV against a measured 8.9 (Afanas'ev and Stesmans, 2000).", "The quick quench leaves defects in some films, such as molecules of water, or silicon with under four anions."], "this_stack": {"electron_barrier_ev": 1.396, "hole_barrier_ev": 1.717, "r2scan_gap_at_one_k_point_ev": 2.305}, "mean_of_all_stacks": {"electron_barrier_ev": 1.366, "hole_barrier_ev": 1.744, "percent_with_a_gap": 100.0}, "partly_crystallised": false, "strongest_bragg_peak_of_the_cations": 0.219, "closest_pair_across_without_hydrogen": {"atoms": "Se–N", "angstrom": 3.28}, "hydrogens_on_no_anion": 0, "oxygens_with_two_or_more_hydrogens": 0, "quench_ps": 13.8, "structure_from_learned_potential": {"lattice_angstrom": [[11.424, 0.0, 0.0], [-5.712, 9.894, 0.0], [0.0, 0.0, 26.674]], "sites_fractional": [["W", 0.1641, 0.6601, 0.0586], ["Se", 0.8304, 0.3254, 0.9961], ["Se", 0.8315, 0.3274, 0.1208], ["W", 0.3302, 0.9929, 0.0589], ["Se", 0.9984, 0.6607, 0.9959], ["Se", 0.9974, 0.66, 0.121], ["W", 0.1639, 0.1592, 0.0586], ["Se", 0.8315, 0.8276, 0.9964], ["Se", 0.8311, 0.8264, 0.1212], ["W", 0.3304, 0.4935, 0.0584], ["Se", 0.9976, 0.1593, 0.9965], ["Se", 0.9981, 0.1605, 0.1212], ["W", 0.4957, 0.8253, 0.0597], ["Se", 0.1641, 0.4934, 0.9959], ["Se", 0.1639, 0.4932, 0.1208], ["W", 0.4969, 0.3259, 0.0581], ["Se", 0.1645, 0.9932, 0.9961], ["Se", 0.1636, 0.9932, 0.1214], ["W", 0.6646, 0.6612, 0.0585], ["Se", 0.3305, 0.3265, 0.996], ["Se", 0.3303, 0.3265, 0.1202], ["W", 0.8312, 0.9932, 0.0593], ["Se", 0.4975, 0.6607, 0.9965], ["Se", 0.4973, 0.6586, 0.1212], ["W", 0.6638, 0.16, 0.0592], ["Se", 0.3311, 0.8266, 0.9965], ["Se", 0.3294, 0.8263, 0.1217], ["W", 0.8327, 0.4936, 0.058], ["Se", 0.4976, 0.1593, 0.9963], ["Se", 0.497, 0.1607, 0.121], ["W", 0.9981, 0.827, 0.0587], ["Se", 0.6647, 0.4937, 0.9961], ["Se", 0.6658, 0.4939, 0.1194], ["W", 0.9976, 0.3265, 0.0584], ["Se", 0.6615, 0.991, 0.9984], ["Se", 0.6641, 0.9933, 0.1217], ["O", 0.861, 0.3894, 0.6334], ["Al", 0.5222, 0.5764, 0.7994], ["O", 0.524, 0.8279, 0.3517], ["Hf", 0.4199, 0.0293, 0.541], ["O", 0.3806, 0.2738, 0.4022], ["O", 0.9392, 0.279, 0.4355], ["O", 0.833, 0.0419, 0.5729], ["Al", 0.6921, 0.4475, 0.4907], ["N", 0.4107, 0.8676, 0.5846], ["N", 0.2607, 0.925, 0.6545], ["O", 0.4055, 0.8255, 0.4474], ["Hf", 0.8417, 0.7254, 0.6296], ["Hf", 0.0012, 0.0474, 0.5466], ["N", 0.9165, 0.3077, 0.5447], ["Hf", 0.8182, 0.8599, 0.7361], ["O", 0.1892, 0.1163, 0.3029], ["O", 0.1887, 0.2933, 0.7794], ["Hf", 0.5668, 0.3604, 0.6003], ["O", 0.996, 0.5401, 0.3774], ["O", 0.6102, 0.35, 0.6744], ["O", 0.0123, 0.2415, 0.6626], ["Hf", 0.8037, 0.4203, 0.7051], ["O", 0.8775, 0.741, 0.7762], ["Al", 0.9313, 0.8982, 0.42], ["Hf", 0.4605, 0.9658, 0.6608], ["N", 0.0376, 0.0602, 0.3854], ["O", 0.4734, 0.0573, 0.3726], ["Hf", 0.5063, 0.2052, 0.4163], ["O", 0.8528, 0.9045, 0.2945], ["N", 0.9707, 0.9189, 0.4862], ["O", 0.8146, 0.2435, 0.7161], ["O", 0.7056, 0.3685, 0.5509], ["Al", 0.1898, 0.4294, 0.8176], ["Al", 0.4356, 0.6283, 0.3522], ["Hf", 0.7791, 0.207, 0.4857], ["O", 0.2338, 0.3785, 0.4205], ["O", 0.4107, 0.102, 0.4743], ["O", 0.5241, 0.7146, 0.61], ["O", 0.2107, 0.7473, 0.77], ["O", 0.352, 0.509, 0.51], ["O", 0.7199, 0.9668, 0.7438], ["Hf", 0.1678, 0.026, 0.6744], ["Hf", 0.1058, 0.4587, 0.3892], ["O", 0.6776, 0.5803, 0.5949], ["O", 0.4766, 0.4243, 0.7645], ["O", 0.6369, 0.4864, 0.4331], ["Hf", 0.2048, 0.2462, 0.3636], ["O", 0.3603, 0.1393, 0.7996], ["O", 0.3578, 0.555, 0.8075], ["Hf", 0.991, 0.2433, 0.7385], ["O", 0.1393, 0.1211, 0.6115], ["Hf", 0.599, 0.8238, 0.4431], ["O", 0.9934, 0.0619, 0.7419], ["O", 0.1014, 0.748, 0.4542], ["Hf", 0.1563, 0.0979, 0.7908], ["O", 0.6867, 0.2996, 0.4562], ["Hf", 0.3709, 0.8567, 0.3748], ["O", 0.8678, 0.5268, 0.8717], ["O", 0.5166, 0.9905, 0.8195], ["O", 0.1526, 0.5333, 0.4599], ["Al", 0.699, 0.8615, 0.329], ["O", 0.0415, 0.0792, 0.8467], ["N", 0.6128, 0.7781, 0.516], ["O", 0.6606, 0.0569, 0.6326], ["O", 0.5373, 0.4375, 0.5161], ["N", 0.6003, 0.6715, 0.314], ["Hf", 0.0145, 0.9142, 0.3176], ["O", 0.8753, 0.1899, 0.8015], ["O", 0.4182, 0.4065, 0.6043], ["O", 0.4983, 0.3974, 0.2239], ["O", 0.4567, 0.1587, 0.5942], ["O", 0.0586, 0.836, 0.2602], ["Hf", 0.2305, 0.712, 0.4905], ["O", 0.9532, 0.8675, 0.58], ["Hf", 0.1965, 0.7523, 0.6072], ["N", 0.9206, 0.7603, 0.3774], ["Hf", 0.0034, 0.7805, 0.518], ["N", 0.4195, 0.7911, 0.6978], ["Hf", 0.8545, 0.2078, 0.6177], ["O", 0.1129, 0.2201, 0.5128], ["Hf", 0.9168, 0.4869, 0.565], ["O", 0.8613, 0.5819, 0.5058], ["O", 0.7591, 0.0536, 0.3278], ["O", 0.3507, 0.4354, 0.3255], ["O", 0.7282, 0.0436, 0.4427], ["O", 0.9857, 0.6794, 0.5957], ["N", 0.2982, 0.2238, 0.702], ["O", 0.853, 0.6073, 0.683], ["O", 0.6785, 0.3631, 0.771], ["O", 0.6112, 0.0587, 0.5272], ["O", 0.0463, 0.2836, 0.348], ["N", 0.5032, 0.0804, 0.7284], ["O", 0.9752, 0.8615, 0.6853], ["O", 0.1778, 0.4132, 0.5907], ["Al", 0.3241, 0.3801, 0.7358], ["Hf", 0.5203, 0.5931, 0.5542], ["Hf", 0.5213, 0.4796, 0.29], ["O", 0.279, 0.6265, 0.3617], ["Hf", 0.4858, 0.258, 0.7388], ["Hf", 0.8893, 0.1154, 0.3889], ["Hf", 0.0298, 0.736, 0.7309], ["N", 0.1586, 0.9416, 0.753], ["O", 0.1027, 0.4443, 0.7617], ["N", 0.3269, 0.5029, 0.6922], ["Hf", 0.5146, 0.6871, 0.6848], ["N", 0.7594, 0.8612, 0.3971], ["Hf", 0.133, 0.4009, 0.5192], ["N", 0.5125, 0.6237, 0.4139], ["Hf", 0.2353, 0.62, 0.7234], ["Al", 0.961, 0.1761, 0.8589], ["N", 0.1315, 0.597, 0.5517], ["Hf", 0.6119, 0.9055, 0.5706], ["Hf", 0.3397, 0.9548, 0.7741], ["O", 0.1181, 0.6431, 0.6758], ["O", 0.209, 0.8705, 0.5389], ["O", 0.0853, 0.3474, 0.8664], ["Hf", 0.7842, 0.5484, 0.8121], ["Hf", 0.4243, 0.4454, 0.4494], ["N", 0.8032, 0.0831, 0.8935], ["Hf", 0.2353, 0.3236, 0.6348], ["O", 0.6405, 0.5749, 0.839], ["O", 0.1915, 0.8279, 0.3564], ["O", 0.7298, 0.7924, 0.6691], ["Hf", 0.6849, 0.0985, 0.77], ["Al", 0.0444, 0.707, 0.3887], ["O", 0.64, 0.4608, 0.3359], ["O", 0.928, 0.5446, 0.7613], ["O", 0.612, 0.7015, 0.753], ["Hf", 0.7014, 0.6316, 0.3789], ["H", 0.2359, 0.1308, 0.2715], ["H", 0.8063, 0.0927, 0.2969], ["H", 0.1211, 0.8037, 0.2615], ["H", 0.5492, 0.3996, 0.1949], ["H", 0.7916, 0.0073, 0.9163], ["H", 0.773, 0.1389, 0.9134], ["H", 0.9355, 0.5003, 0.8731], ["H", 0.5327, 0.9675, 0.8527]]}, "structure_after_r2scan": {"lattice_angstrom": [[11.424, 0.0, 0.0], [-5.712, 9.894, 0.0], [0.0, 0.0, 26.674]], "sites_fractional": [["W", 0.1779, 0.6138, 0.0496], ["Se", 0.8451, 0.2811, 0.986], ["Se", 0.8446, 0.2806, 0.1115], ["W", 0.3446, 0.9473, 0.049], ["Se", 0.0125, 0.6141, 0.9867], ["Se", 0.0107, 0.6138, 0.1118], ["W", 0.1781, 0.1139, 0.0487], ["Se", 0.8446, 0.7804, 0.9861], ["Se", 0.8445, 0.7804, 0.1118], ["W", 0.3448, 0.4472, 0.0492], ["Se", 0.0113, 0.114, 0.9864], ["Se", 0.0115, 0.1138, 0.1115], ["W", 0.5101, 0.7795, 0.0496], ["Se", 0.1785, 0.4478, 0.9867], ["Se", 0.1778, 0.4466, 0.1119], ["W", 0.5105, 0.2801, 0.0486], ["Se", 0.1777, 0.9468, 0.9862], ["Se", 0.1778, 0.9473, 0.1115], ["W", 0.6778, 0.6147, 0.0489], ["Se", 0.3444, 0.281, 0.986], ["Se", 0.3441, 0.2797, 0.1115], ["W", 0.8447, 0.9467, 0.0491], ["Se", 0.5107, 0.6139, 0.9864], ["Se", 0.5112, 0.6138, 0.1119], ["W", 0.6778, 0.1143, 0.0489], ["Se", 0.3441, 0.7798, 0.9867], ["Se", 0.3442, 0.7809, 0.1121], ["W", 0.8452, 0.4473, 0.0488], ["Se", 0.511, 0.1137, 0.9861], ["Se", 0.5113, 0.1143, 0.1115], ["W", 0.0109, 0.7803, 0.049], ["Se", 0.678, 0.4477, 0.9862], ["Se", 0.6783, 0.4471, 0.1105], ["W", 0.0112, 0.2806, 0.0489], ["Se", 0.6759, 0.945, 0.9874], ["Se", 0.678, 0.9475, 0.1117], ["O", 0.8534, 0.4012, 0.6366], ["Al", 0.5143, 0.587, 0.802], ["O", 0.5262, 0.8438, 0.3575], ["Hf", 0.4163, 0.0426, 0.5441], ["O", 0.378, 0.2861, 0.4048], ["O", 0.9402, 0.2929, 0.4399], ["O", 0.829, 0.0585, 0.5743], ["Al", 0.6914, 0.4593, 0.4929], ["N", 0.4081, 0.8809, 0.5882], ["N", 0.2573, 0.9366, 0.6595], ["O", 0.4042, 0.8411, 0.4514], ["Hf", 0.8382, 0.7365, 0.6332], ["Hf", 0.9965, 0.0596, 0.55], ["N", 0.9159, 0.3235, 0.5488], ["Hf", 0.8123, 0.8701, 0.7393], ["O", 0.1916, 0.129, 0.3064], ["O", 0.1818, 0.3036, 0.7818], ["Hf", 0.5655, 0.3718, 0.6044], ["O", 0.9968, 0.5538, 0.3807], ["O", 0.6051, 0.3593, 0.6782], ["O", 0.0096, 0.257, 0.6626], ["Hf", 0.7977, 0.428, 0.7097], ["O", 0.8708, 0.7522, 0.7788], ["Al", 0.9304, 0.9109, 0.4232], ["Hf", 0.4601, 0.9808, 0.6653], ["N", 0.0393, 0.0738, 0.3889], ["O", 0.4754, 0.0737, 0.3777], ["Hf", 0.5087, 0.2244, 0.4198], ["O", 0.8542, 0.9195, 0.298], ["N", 0.9675, 0.9312, 0.4897], ["O", 0.806, 0.2488, 0.7181], ["O", 0.7017, 0.3802, 0.5538], ["Al", 0.1813, 0.4382, 0.8197], ["Al", 0.435, 0.6415, 0.355], ["Hf", 0.7788, 0.2184, 0.49], ["O", 0.2338, 0.3927, 0.4228], ["O", 0.4137, 0.1254, 0.4785], ["O", 0.5219, 0.7268, 0.6119], ["O", 0.205, 0.7584, 0.7725], ["O", 0.3508, 0.5215, 0.5123], ["O", 0.7156, 0.9755, 0.7536], ["Hf", 0.1617, 0.0366, 0.6772], ["Hf", 0.1057, 0.4719, 0.3926], ["O", 0.6731, 0.5908, 0.5993], ["O", 0.4684, 0.4334, 0.7686], ["O", 0.6341, 0.4898, 0.4332], ["Hf", 0.2051, 0.2596, 0.3662], ["O", 0.3522, 0.1487, 0.8024], ["O", 0.3492, 0.5668, 0.8096], ["Hf", 0.9877, 0.257, 0.7383], ["O", 0.1346, 0.1322, 0.6146], ["Hf", 0.5985, 0.838, 0.4454], ["O", 0.989, 0.0742, 0.7419], ["O", 0.0964, 0.7579, 0.4585], ["Hf", 0.1475, 0.1073, 0.7935], ["O", 0.6896, 0.3124, 0.4597], ["Hf", 0.3724, 0.8726, 0.3789], ["O", 0.8658, 0.5503, 0.8756], ["O", 0.4946, 0.9868, 0.8245], ["O", 0.1539, 0.5478, 0.4631], ["Al", 0.7005, 0.8778, 0.3323], ["O", 0.0253, 0.0846, 0.8476], ["N", 0.6108, 0.7904, 0.5184], ["O", 0.6561, 0.0646, 0.6362], ["O", 0.5398, 0.4556, 0.5173], ["N", 0.5994, 0.6899, 0.3166], ["Hf", 0.0149, 0.9285, 0.3214], ["O", 0.8832, 0.2201, 0.8015], ["O", 0.4149, 0.4135, 0.6056], ["O", 0.5159, 0.4499, 0.2191], ["O", 0.4558, 0.1694, 0.5984], ["O", 0.0592, 0.8463, 0.2656], ["Hf", 0.2285, 0.725, 0.4943], ["O", 0.9466, 0.8791, 0.5833], ["Hf", 0.1949, 0.7646, 0.6114], ["N", 0.9192, 0.7729, 0.3808], ["Hf", 0.0011, 0.7939, 0.5218], ["N", 0.4153, 0.8001, 0.6987], ["Hf", 0.8472, 0.2204, 0.6215], ["O", 0.1106, 0.2332, 0.5172], ["Hf", 0.9132, 0.5009, 0.5688], ["O", 0.8574, 0.5955, 0.5095], ["O", 0.7583, 0.0684, 0.3316], ["O", 0.353, 0.4511, 0.3275], ["O", 0.7316, 0.0557, 0.4473], ["O", 0.9849, 0.6947, 0.5994], ["N", 0.2926, 0.2329, 0.7054], ["O", 0.8484, 0.6151, 0.6856], ["O", 0.6723, 0.3804, 0.7748], ["O", 0.6068, 0.0711, 0.5302], ["O", 0.0449, 0.2955, 0.3518], ["N", 0.5031, 0.0917, 0.7344], ["O", 0.9703, 0.87, 0.6884], ["O", 0.1841, 0.4335, 0.5929], ["Al", 0.3179, 0.3887, 0.7386], ["Hf", 0.5181, 0.605, 0.5564], ["Hf", 0.5233, 0.5034, 0.2891], ["O", 0.2798, 0.6405, 0.3652], ["Hf", 0.4811, 0.2683, 0.743], ["Hf", 0.8908, 0.1286, 0.3928], ["Hf", 0.0245, 0.7455, 0.7339], ["N", 0.1492, 0.9507, 0.757], ["O", 0.0986, 0.4562, 0.7628], ["N", 0.323, 0.5116, 0.6942], ["Hf", 0.5094, 0.6955, 0.6864], ["N", 0.7603, 0.876, 0.3998], ["Hf", 0.1304, 0.4143, 0.5223], ["N", 0.5146, 0.6361, 0.4163], ["Hf", 0.2333, 0.633, 0.7269], ["Al", 0.9492, 0.1854, 0.8585], ["N", 0.1282, 0.6106, 0.5549], ["Hf", 0.6081, 0.918, 0.5733], ["Hf", 0.3336, 0.9664, 0.7774], ["O", 0.1141, 0.6526, 0.6792], ["O", 0.2076, 0.885, 0.5422], ["O", 0.0773, 0.3538, 0.869], ["Hf", 0.7785, 0.5637, 0.8155], ["Hf", 0.4234, 0.4586, 0.4517], ["N", 0.7626, 0.0735, 0.8746], ["Hf", 0.2334, 0.3369, 0.6366], ["O", 0.634, 0.5896, 0.8421], ["O", 0.1922, 0.8411, 0.3614], ["O", 0.7269, 0.8067, 0.672], ["Hf", 0.6825, 0.1045, 0.7825], ["Al", 0.0436, 0.72, 0.3925], ["O", 0.6399, 0.4802, 0.3346], ["O", 0.9222, 0.5558, 0.7653], ["O", 0.6055, 0.7092, 0.7546], ["Hf", 0.6995, 0.6426, 0.3804], ["H", 0.2401, 0.1397, 0.2757], ["H", 0.8044, 0.1113, 0.3008], ["H", 0.1227, 0.8146, 0.265], ["H", 0.5635, 0.4404, 0.1911], ["H", 0.7395, 0.9797, 0.8873], ["H", 0.7258, 0.1094, 0.9017], ["H", 0.9381, 0.5306, 0.8782], ["H", 0.5023, 0.9467, 0.8552]]}, "definitions": "The barrier for holes is the channel's valence edge less the insulator's, and that for electrons is the insulator's conduction edge less the channel's. By our own rule, the glass's valence edge passes over one filled level for every 20 anions, which in oxides usually puts it 0.2 to 0.7 eV under the highest, and with nitrogen can put it further. Its conduction edge passes over up to as many empty levels that are spread over fewer than ten atoms.", "run_times": ["r²SCAN and HSE06 on the channel in our DFT code, 2 runs (3 to 12 atoms): 24 to 45 s each on 16 vCPUs (AMD EPYC, Intel Xeon).", "melt, quench and vibrations of the glass with PET-MAD, 6 runs (109 atoms): 2,021 to 3,197 s each on 4 vCPUs (AMD EPYC).", "r²SCAN relaxation of the glass in our DFT code, 6 runs (109 atoms): 165 to 440 s each on 16 vCPUs (AMD EPYC).", "levels of the glass in our DFT code, once with HSE06 and twice with dielectric-dependent PBE0, 6 runs (109 atoms): 573 to 859 s each on 16 vCPUs (AMD EPYC, Intel Xeon).", "melt and quench of the film with PET-MAD, 16 runs (137 atoms): 1,731 to 6,063 s each on 4 vCPUs (AMD EPYC).", "relaxation of the sheet on the film with PET-MAD and D3, 16 runs (173 atoms): 442 to 648 s each on 4 vCPUs (AMD EPYC).", "r²SCAN+rVV10 relaxation of the stack in our DFT code, 16 runs (173 atoms): 139 to 261 s each on 16 vCPUs (AMD EPYC, Intel Xeon)."]}